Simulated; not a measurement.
{"formula": "Ca2Ni3IrGa4", "space_group": "P-4m2", "property": "optical response and colour of a metal", "method": {"name": "r²SCAN", "program": "dft", "known_error": "In our tests on 21 metals, its reflectance near 633 nm missed the measured one by 4 percentage points in the median, but by 19 to 28 in copper, TiN and AuAl₂, and in an earlier test by 38 in VN."}, "notes": ["The spectrum is that of independent particles, without local fields or spin–orbit coupling. The free electrons' damping isn't calculated, but taken as 0.1 eV. The transitions between bands are smeared by 0.1 eV, and their lifetimes, which would smooth peaks and dips, are left out.", "A reflectance is a flat surface's at normal incidence, and the colour is that of its mirror reflection in daylight. They and ε are means over polarisations. The film is free-standing and has that mean ε, and the sunlight is AM1.5G. The sphere is far smaller than the wavelength, and a value for a range is a mean over photon energy.", "The lowest plasmon is taken as the first energy at which ε₁ rises through zero with an ε₂ under 2, or under 5 if that zero is sharp. The strongest peak of energy loss can lie far higher. Over 8 eV ε₁ often grazes zero, so the plasmon can be many eV wide, and another zero could have counted. Its energy hasn't been tested against measurement."], "structure": {"cell": {"a": 4.127, "c": 9.839}, "sites": [["Ca", "2g", 0, 0.5, 0.2472], ["Ni", "1a", 0, 0, 0], ["Ni", "2g", 0, 0.5, 0.6251], ["Ir", "1b", 0.5, 0.5, 0], ["Ga", "1c", 0.5, 0.5, 0.5], ["Ga", "1d", 0, 0, 0.5], ["Ga", "2g", 0, 0.5, 0.8666]], "relaxed_in": "r²SCAN", "starting_structure": "a calculated one from the Alexandria database"}, "values": {"unscreened_plasma_energy_of_free_electrons_eV": 4.21, "least_unscreened_plasma_energy_over_polarisations_eV": 3.51, "polarisation_of_plasmon_and_onset": "across c", "lowest_plasmon_eV": 13.83, "interband_onset_eV": null, "reflectance_percent": {"450 nm": 55, "550 nm": 64, "633 nm": 67, "650 nm": 68}, "permittivity_at_633_nm": {"ε1": -11, "ε2": 17}, "interband_ε2": {"0.5 eV": 107, "0.75 eV": 56, "1 eV": 38, "1.25 eV": 30, "1.5 eV": 26, "2 eV": 16, "3 eV": 8.1, "5 eV": 5.4}, "plasmonic_quality_−ε1/ε2_at_633_nm": 0.68, "colour_CIELAB": {"L*": 84, "a*": 0, "b*": 9, "C*": 9}, "sunlight_absorbed_by_an_opaque_piece_percent": 33, "daylight_through_a_10_nm_film_percent": 30, "width_of_hyperbolic_range_eV": 0.0, "absorption_of_a_small_sphere_in_water_um2_per_um3": {"400 to 700 nm": 23, "700 to 1350 nm": 4.4}, "mean_interband_ε2_from_800_to_2500_nm": 46}, "ground_state": {"method": "r²SCAN", "program": "dft", "energy_above_hull_meV_per_atom": 42, "magnetic_order": "none"}, "notes_on_the_results": {"notes": ["The free electrons' plasma energy is 4.21 eV (4.5 across c and 3.5 along c). The plasmon is given for light polarised across c, where the crystal conducts best. That polarisation's ε₁ first rises through zero at 5.71 eV, but with an ε₂ of 4.5 that is too damped to count as a plasmon. With such a loss a zero counts only if its width is under a fifth of its energy, and this one's width is 3.26 eV. The lowest zero that is sharp, or has little loss, is the plasmon at 13.83 eV.", "For light polarised across c, the ε₂ of the transitions between bands is already over 1 at 0.3 eV, the lowest energy that is looked at, so no onset is given. A clear window, in which it stays under 1 just above the plasmon, is looked for only where the plasmon lies under 5 eV.", "At 633 nm, depending on the polarisation, it reflects 66% across c and 69% along c, a contrast of 3 points.", "The absorption of a small sphere of it in water has no strong, clear peak between 0.5 and 5 eV, but rises to 71 μm² per μm³ by 5 eV. The sphere's plasmon needs ε₁ near −3.5 and a small ε₂.", "From 4.62 eV to 5.20 eV, ε₁ is negative for one polarisation and positive for another, and that is the widest of several such stretches. But to count as hyperbolic it has to be larger in size than ε₂ in both, and no such range is 0.05 eV wide. Within that stretch it comes nearest at 4.94 eV, where ε is −0.43 + 5.0i across c and 0.54 + 6.2i along c."]}, "run_times": {"this_property": ["r²SCAN single point with independent-particle optics (10 atoms, 384 k-points, 192-point k-mesh for the optics, 156 bands, k·p interpolation between the k-points): 1.8 min on 4 vCPUs (AMD EPYC)."]}}